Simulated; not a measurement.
{"step": "Ta(NH3)I* → Ta(NH3)* + I*", "face": "ε-TaN(10-11)", "about": "Part of a network of reactions for the thermal atomic layer deposition of TaN on itself. The slab was cut from the crystal at rev-vdW-DF2's lattice (a = 5.210, c = 2.913 Å), and is 9.2 Å thick, with its lowest 58% of atoms held and N outermost. In rev-vdW-DF2 it had the lowest surface energy of 12 endings with the film's own formula, of 4 low-index faces that aren't polar, each in its smallest cell. In rev-vdW-DF2's tests of this slab with Cl, CO and an adatom, a finer k-mesh than the energies' moved an energy of adsorption by up to 0.02 eV (0.7%), a wider cell (where the site was the same) by 0.006 eV (0.3%), and more held layers by 0.03 eV (1.1%), where the percentages are of those energies' mean size. Vibrations are taken on a rigid slab, so by the reduced mass the stretch of a bond to one of its N, other than H's, can be a quarter or more too low. The film is taken to be this form of the crystal, though it may grow in another, or be amorphous.", "method": "Plane-wave PAW DFT in our DFT code. rev-vdW-DF2 made the structures and vibrations, from starts that learned potentials proposed, and r²SCAN+rVV10, optB88-vdW and RPBE are single points on those structures. optB88-vdW is close kin to rev-vdW-DF2, so their agreement shows little, and RPBE has no dispersion, so it binds large fragments too weakly. A star marks what is adsorbed. Each fragment is alone in its cell on a clean face, where a film that grows is crowded and rough. Energies are electronic, with no zero-point energy unless they say so. The slab is Ta48N48, with its lowest 56 atoms held, in a cell of 1.12 nm² by 25 Å, with a dipole correction. Its k-mesh is 2×2 shifted for structures and 3×3 shifted for energies, which are extrapolated from a Gaussian smearing of 0.2 eV. Each energy had a search for lower electronic states. rev-vdW-DF2's also tested for a magnet, and the other methods have spin only where it found one. Wavenumbers are with the slab held still, so by the reduced mass the stretch of a bond to one of its atoms is too low, by up to about half where that atom is much the lighter. Reactants and products are each at their lowest found, and apart, from runs that aren't among those timed here. Atoms count as bonded within 1.22 times the sum of their covalent radii plus 0.1 Å, and hollows of different stacking aren't told apart.", "search": "The learned potential PET-MAD began 18 scans and 40 guesses with the bonds half made, and refined the lowest, which it also tried at 24 other places. Another learned potential climbed from 32 copies of the lowest tops. DFT tried 2 of the lowest paths, and a lower one may exist. Moves between sites and conformers are taken to be faster than the step. One calculator jumped between all these structures, which is the likely cause of any warning on its trajectory's energy.", "known_errors": ["Against 15 barriers of small molecules on Ru, Rh, Ir and NiAl, derived from measurements (three are those of functionals that match molecular beams, one of them RPBE), the mean absolute error was 0.41 eV (46% of the mean size) in rev-vdW-DF2, 0.50 (55%) in r²SCAN+rVV10, 0.35 (39%) in optB88-vdW and 0.16 (18%) in RPBE. On average rev-vdW-DF2 put the 7 from the gas 0.56 eV (77%) too low, the 5 splittings on the surface 0.29 eV (31%) too low and the 3 recombinations 0.28 eV (22%) too high. In rev-vdW-DF2, 29 differences between them of over 0.2 eV (0.87 on average) were 58% off, and 86% had the right sign. So rev-vdW-DF2 missed our pass mark (0.2 eV and 25%, with differences under 50% off and 85% right in sign). RPBE met it. Trends between faces are barely tested. No measured case had a halogen, a precursor or a large ligand, or was on Mo or a silicide.", "In all 26 whole reactions that were checked against tabulated enthalpies (of metal halides, carbonyls and RuO₄), all four methods put the way from the gaseous precursor to the film too far uphill, by a mean 1.6 to 1.9 eV a molecule (47% to 57% of the mean size). Their spread doesn't show this error, and how it's shared among the steps is unknown.", "A random 162 steps were searched again on PET-MAD alone, about three times as hard and from another seed. In rev-vdW-DF2 its top was over 0.1 eV lower (about 14% of a typical barrier) in 24, and that much higher in 11. Only 10 of the lower ones were converged saddles that lead to the products, and those were at most 0.5 eV lower.", "As a test of the program alone, VASP made r²SCAN+rVV10 single points on the same structures for 1099 steps of smaller fragments without spin. Its barriers differed from our DFT code's by a mean 0.004 eV (0.6% of their mean size), and by at most 0.03."], "outcome": "The top is a saddle that was converged on DFT's forces, with a negative curvature along its mode. DFT relaxations from its two sides gave the structures before and after it. Those could stop at 0.05 eV/Å, so either may be a shelf and no true minimum.", "top_above_the_reactants_eV": {"rev-vdW-DF2": 0.25, "r²SCAN+rVV10": 0.23, "optB88-vdW": 0.27, "RPBE": 0.35, "range": "0.12 eV, 44% of their mean size (0.04 eV without RPBE)"}, "reaction_energy_eV": {"rev-vdW-DF2": 0.0, "r²SCAN+rVV10": 0.01, "optB88-vdW": 0.01, "RPBE": 0.07, "range": "0.07 eV, of values near zero (0.01 eV without RPBE)", "signs": "too near zero to tell"}, "rates": {"about": "By transition-state theory, at kT/h over the highest in free energy of the top and the two sides, with no tunnelling, diffusion or count of equivalent paths. Where two fragments meet, a constant is per site, and is to be multiplied by both coverages. The adsorbate's atoms vibrate harmonically on a rigid slab, with imaginary modes and those under 50 cm⁻¹ raised to that, which understates the entropy of what is loosely bound.", "°C": [200, 300, 400], "forward": {"rev-vdW-DF2_zero_point_change_to_the_top_eV": -0.01, "rev-vdW-DF2_prefactor_over_the_top_at_300_°C_per_s": "2.7e+12", "log10_rate_constant_per_s": {"rev-vdW-DF2": [9.9, 10.3, 10.6], "r²SCAN+rVV10": [10.1, 10.5, 10.8], "optB88-vdW": [9.7, 10.2, 10.5], "RPBE": [8.8, 9.5, 9.9], "range": [1.3, 1.0, 0.9], "range_without_RPBE": [0.4, 0.3, 0.3]}}, "backward": {"rev-vdW-DF2_zero_point_change_to_the_top_eV": 0.0, "rev-vdW-DF2_prefactor_over_the_top_at_300_°C_per_s": "2.3e+12", "log10_rate_constant_per_s": {"rev-vdW-DF2": [9.7, 10.1, 10.5], "r²SCAN+rVV10": [10.0, 10.4, 10.7], "optB88-vdW": [9.6, 10.1, 10.4], "RPBE": [9.4, 9.9, 10.3], "range": [0.6, 0.5, 0.4], "range_without_RPBE": [0.4, 0.3, 0.3]}}}, "in_rev-vdW-DF2": {"apart": {"Ta(NH3)I*": "Ta to 2 N and 4 Ta; I to 1 Ta", "Ta(NH3)*": "Ta to 2 N and 4 Ta", "I*": "I to 2 Ta"}, "along_the_path": {"before": {"eV_against_the_top_on_the_structures_mesh": -0.25, "parting_Ta1–I2_Å": 2.77, "bonded": "Ta to 2 N and 4 Ta; I to 1 Ta"}, "top": {"eV_against_the_top_on_the_structures_mesh": 0.0, "parting_Ta1–I2_Å": 3.27, "bonded": "Ta to 2 N and 4 Ta; I to 1 Ta"}, "after": {"eV_against_the_top_on_the_structures_mesh": -0.35, "parting_Ta1–I2_Å": 4.41, "bonded": "Ta to 2 N and 4 Ta; I to 2 Ta"}}, "at_the_top": {"bonds_to_the_slab_Å": {"Ta1–N(s)": [1.99, 2.01], "Ta1–Ta(s)": [2.75, 2.9, 3.1, 3.3], "I2–Ta(s)": [2.94]}, "own_bonds_Å": {"Ta1–I2": 3.27, "Ta1–N3": 2.3, "N3–H4": 1.03, "N3–H5": 1.03, "N3–H6": 1.03}, "bader_charge_e": 0.62, "bader_charges_e": {"Ta1": 1.15, "I2": -0.58, "N3": -1.11, "H4": 0.39, "H5": 0.38, "H6": 0.4}, "work_function_eV": {"clean": 4.28, "with_it": 2.95}, "d_band_centre_of_the_bonded_atoms_when_clean_eV": 0.95, "largest_move_of_a_slab_atom_Å": 0.23, "wavenumbers_cm-1": "31i 21 44 86 87 96 98 152 184 345 535 553 1187 1576 1592 3296 3397 3413", "structure_Å": "Ta1 0.00 0.00 0.94; I2 1.62 2.73 1.72; N3 -0.67 0.22 3.13; H4 -1.69 0.40 3.11; H5 -0.50 -0.58 3.74; H6 -0.23 1.04 3.56; Ta(s) -1.65 0.15 -1.27; Ta(s) 0.34 -2.51 -0.85; Ta(s) 0.22 2.76 -0.86; N(s) 0.46 0.72 -0.89; Ta(s) 2.52 0.01 -0.51; N(s) -1.17 -1.43 0.21"}}, "run_times": ["a search for a fragment's poses with the learned potential PET-MAD (102 atoms): 1,289 s on 16 vCPUs (Intel Xeon).", "a search for a step's saddles with the learned potential PET-MAD (102 atoms): 1,146 s on 16 vCPUs (AMD EPYC).", "rev-vdW-DF2 search for a saddle and its ends in our DFT code, with the learned potential PET-MAD choosing the steps, 2 runs (102 atoms): 880 to 1,796 s each on 16 vCPUs (AMD EPYC, Intel Xeon).", "rev-vdW-DF2 relaxation of a slab in our DFT code (96 atoms): 72 s on 16 vCPUs (AMD EPYC).", "rev-vdW-DF2 single point on a slab in our DFT code, with a search for lower electronic states, 3 runs (96 to 102 atoms): 51 to 1,260 s each on 16 vCPUs (Intel Xeon).", "r²SCAN+rVV10 single point on a slab in our DFT code, with a search for lower electronic states, 2 runs (96 to 102 atoms): 298 to 514 s each on 16 vCPUs (Intel Xeon).", "optB88-vdW single point on a slab in our DFT code, with a search for lower electronic states, 2 runs (96 to 102 atoms): 78 to 299 s each on 16 vCPUs (AMD EPYC, Intel Xeon).", "RPBE single point on a slab in our DFT code, with a search for lower electronic states, 2 runs (96 to 102 atoms): 112 to 153 s each on 16 vCPUs (Intel Xeon).", "searches for saddles and their ends with a learned potential, and not DFT (102 atoms): 26 s on one shared H100.", "rev-vdW-DF2 force constants of an adsorbate by finite differences in our DFT code (102 atoms): 818 s on 16 vCPUs (AMD EPYC)."]}